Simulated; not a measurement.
{"formula": "SrB4O6F2", "space_group": "P-1", "property": "dielectric response", "method": {"name": "r²SCAN perturbation theory, at 0 K", "program": "dft", "known_error": "In our tests against measurements, in r²SCAN, electronic permittivities of main-group and closed-shell compounds were typically 4% too high (65 crystals), and static ones under 20 were 4% off (85, mostly measured at room temperature)."}, "notes": ["The indices and the reflectance, at normal incidence, hold well below the gap and above the vibrations, and the polarisability is by Clausius and Mossotti's relation. A single permittivity is a mean over directions, and the single index and the reflectance follow from the mean electronic permittivity. The principal indices are listed lowest first, and the birefringence is their spread.", "Tensors have x along a and y in the plane of a and b, and a Born tensor is that of the atom at its site's listed position, with a row for each direction of the field. An element's sites are numbered in the structure's order.", "The listed frequencies are harmonic, at Γ and transverse, with each degenerate set given once. Stability away from Γ wasn't calculated.", "The remaining notes are on the crystal's structure and ground state.", "The gap in r²SCAN is typically 20 to 30% too narrow, by our tests."], "structure": {"cell": {"a": 6.485, "b": 6.56, "c": 9.236, "alpha": 68.4, "beta": 77.26, "gamma": 60.6}, "sites": [["Sr", "2i", 0.2064, 0.1218, 0.2667], ["B", "2i", 0.1245, 0.2281, 0.7298], ["B", "2i", 0.3178, 0.5959, 0.2801], ["B", "2i", 0.2897, 0.4318, 0.8282], ["B", "2i", 0.3492, 0.8073, 0.6997], ["O", "2i", 0.0837, 0.762, 0.2966], ["O", "2i", 0.1142, 0.4238, 0.7556], ["O", "2i", 0.2243, 0.6831, 0.8093], ["O", "2i", 0.3286, 0.0196, 0.7294], ["O", "2i", 0.3937, 0.3515, 0.3146], ["O", "2i", 0.4688, 0.6987, 0.2307], ["F", "2i", 0.2545, 0.892, 0.5452], ["F", "2i", 0.279, 0.3021, -0.008]], "relaxed_in": "r²SCAN", "starting_structure": "a calculated one from the Open Quantum Materials Database"}, "values": {"static_permittivity": 4.73, "electronic_permittivity": 2.24, "ionic_permittivity": 2.49, "refractive_index": 1.5, "principal_refractive_indices": [1.417, 1.531, 1.542], "birefringence": 0.125, "reflectance_below_the_gap": 0.04, "electronic_polarisability_Å3_per_formula_unit": 11.1, "static_permittivity_tensor": [[5.41, -0.15, -0.11], [-0.15, 4.9, -0.03], [-0.11, -0.03, 3.88]], "electronic_permittivity_tensor": [[2.35, -0.02, -0.02], [-0.02, 2.37, -0.02], [-0.02, -0.02, 2.01]], "born_charges_e": [{"site": "Sr", "mean": 2.5, "tensor": [[2.58, 0, 0.05], [-0.06, 2.62, -0.12], [-0.02, -0.11, 2.3]]}, {"site": "B1", "mean": 2.19, "tensor": [[2.84, 0.21, 0.34], [-0.29, 2.92, 0.21], [0.22, 0.31, 0.81]]}, {"site": "B2", "mean": 2.07, "tensor": [[2.64, -0.39, -0.5], [-0.17, 2.69, -0.27], [-0.42, -0.26, 0.88]]}, {"site": "B3", "mean": 2.47, "tensor": [[2.78, -0.04, -0.07], [0.29, 2.32, 0.03], [-0.13, -0.16, 2.31]]}, {"site": "B4", "mean": 2.43, "tensor": [[2.33, -0.01, -0.18], [0.11, 2.85, -0.18], [0.09, -0.13, 2.11]]}, {"site": "O1", "mean": -1.58, "tensor": [[-2.64, 0.53, -0.02], [0.55, -1.55, -0.04], [-0.04, -0.06, -0.57]]}, {"site": "O2", "mean": -1.62, "tensor": [[-2.03, -0.66, -0.4], [-0.56, -1.98, -0.21], [-0.35, -0.22, -0.84]]}, {"site": "O3", "mean": -1.59, "tensor": [[-1.7, -0.23, 0.34], [-0.32, -1.9, 0.33], [0.34, 0.35, -1.17]]}, {"site": "O4", "mean": -1.6, "tensor": [[-1.43, 0.14, -0.05], [0.22, -2.65, -0.15], [-0.07, -0.19, -0.71]]}, {"site": "O5", "mean": -1.55, "tensor": [[-1.59, 0.22, 0.14], [0.16, -2.32, 0.14], [0.05, 0.2, -0.72]]}, {"site": "O6", "mean": -1.56, "tensor": [[-2.23, 0.2, 0.48], [0.09, -1.61, -0.07], [0.47, -0.06, -0.84]]}, {"site": "F1", "mean": -1.09, "tensor": [[-0.84, 0.03, -0.28], [0.03, -0.74, 0.15], [-0.33, 0.11, -1.68]]}, {"site": "F2", "mean": -1.07, "tensor": [[-0.71, -0.01, 0.15], [-0.06, -0.62, 0.16], [0.18, 0.23, -1.88]]}], "infrared_active_frequencies_cm-1": [92, 100, 124, 136, 155, 179, 183, 199, 302, 315, 335, 396, 437, 457, 470, 546, 567, 610, 625, 644, 691, 706, 748, 789, 868, 899, 934, 978, 990, 1054, 1103, 1160, 1314, 1375, 1404, 1442], "permittivity_that_each_adds": [0.13, 0.01, 0.05, 0.32, 0.35, 0.3, 0.2, 0.09, 0.0, 0.01, 0.0, 0.01, 0.0, 0.01, 0.01, 0.02, 0.01, 0.02, 0.02, 0.01, 0.02, 0.02, 0.05, 0.06, 0.04, 0.1, 0.04, 0.02, 0.09, 0.11, 0.19, 0.01, 0.06, 0.02, 0.08, 0.01], "other_optical_frequencies_cm-1": [33, 45, 70, 99, 100, 114, 147, 160, 167, 189, 196, 303, 316, 330, 396, 437, 458, 469, 545, 569, 611, 625, 646, 695, 711, 756, 797, 845, 907, 945, 967, 990, 1059, 1103, 1163, 1310, 1382, 1400, 1445], "highest_polar_longitudinal_frequency_cm-1": 1515}, "ground_state": {"method": "r²SCAN", "program": "dft", "energy_above_hull_meV_per_atom": 4, "magnetic_order": "none"}, "notes_on_the_results": {"notes": ["Of the 2.49 that the ions add to the mean permittivity, 0.35 comes from the vibration at 155 cm⁻¹ (kinetic energy 41% Sr, 28% O and 25% F), 0.32 from that at 136 cm⁻¹ (40% Sr, 29% F and 26% O) and 0.30 from that at 179 cm⁻¹ (44% Sr, 35% O and 14% F). The lowest vibration that adds 0.1 or more is at 92 cm⁻¹ (50% F and 37% O), and adds 0.13. The polar vibrations' mean frequency, weighted by what each adds and taken over inverse squares, is 188 cm⁻¹.", "The lowest optical vibration's kinetic energy is 38% O, 35% Sr, 17% B and 10% F, and the highest one's 68% B and 32% O.", "The structure's symmetry forbids piezoelectricity."]}, "run_times": {"this_property": ["r²SCAN DFPT Γ-point phonons, permittivity and Born charges with their ground state (26 atoms, 32 k-points, further k-points of its own for the field's response): 44 s on 16 vCPUs (AMD EPYC)."]}}